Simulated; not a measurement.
{"formula": "Mg2Au6Sn", "space_group": "C2/m", "property": "electric field gradients and quadrupole couplings", "method": {"name": "r²SCAN", "program": "dft", "known_error": "These runs use's own PAW data, which differ from the ground state's."}, "notes": ["The gradients are for atoms at rest. Vzz is the tensor's principal value of largest size. A coupling is the size of eQVzz/h, for the isotope's tabulated quadrupole moment Q (Stone, IAEA, INDC(NDS)-0833, 2021). A site's number counts its element's sites in the structure's order.", "Spin–orbit coupling is left out, which can move the gradients at and beside Au and Sn. In our tests it moved some heavy elements' by next to nothing, and Bi's in Bi₂Se₃ by over half."], "caution": "Some of these results are doubtful; see the notes after them.", "values": {"sites": {"Mg": {"Vzz_1e21_V_per_m2": 0.29, "asymmetry": 0.81, "isotope": "25Mg", "quadrupole_coupling_size_MHz": 1.41, "highest_NQR_line_MHz": 0.384}, "Au1": {"Vzz_1e21_V_per_m2": -3.11, "asymmetry": 0.85, "Vzz_axis": "at 31° to its shortest bond (to Au)", "isotope": "197Au", "quadrupole_coupling_size_MHz": 41.2, "highest_NQR_line_MHz": 22.9}, "Au2": {"Vzz_1e21_V_per_m2": -5.64, "asymmetry": 0.38, "Vzz_axis": "along a", "isotope": "197Au", "quadrupole_coupling_size_MHz": 74.6, "highest_NQR_line_MHz": 38.2}, "Au3": {"Vzz_1e21_V_per_m2": 8.23, "asymmetry": 0.54, "Vzz_axis": "at 51° to its shortest bond (to Sn)", "isotope": "197Au", "quadrupole_coupling_size_MHz": 109, "highest_NQR_line_MHz": 57.0}, "Sn": {"Vzz_1e21_V_per_m2": 6.56, "asymmetry": 0.65}}}, "structure": {"cell": {"a": 9.04, "b": 4.268, "c": 8.721, "beta": 104.54}, "sites": [["Mg", "4i", 0.3144, 0, 0.7568], ["Au", "4i", 0.011, 0, 0.3337], ["Au", "4i", 0.3356, 0, 0.44], ["Au", "4i", 0.3392, 0, 0.1091], ["Sn", "2a", 0, 0, 0]], "relaxed_in": "r²SCAN", "starting_structure": "a calculated one from the Alexandria database"}, "ground_state": {"method": "r²SCAN", "program": "dft", "energy_above_hull_meV_per_atom": 62, "magnetic_order": "none"}, "notes_on_the_results": {"notes": ["At Au1, a coarser mesh of k-points changes the gradient by 5%.", "By Löwdin's projections in the DFT code, Au1's d orbitals hold 9.78 electrons, and dxy + dx²−y² − (dxz + dyz)/2 − dz² is +0.01, with z along the axis of Vzz; Au2's d orbitals hold 9.79 electrons, and dxy + dx²−y² − (dxz + dyz)/2 − dz² is +0.01, with z along the axis of Vzz; Au3's d orbitals hold 9.75 electrons, and dxy + dx²−y² − (dxz + dyz)/2 − dz² is +0.02, with z along the axis of Vzz. These counts move charge from anions to cations, so they compare only between sites with like neighbours, and to about 0.03 electron. A positive imbalance makes Vzz more positive, but uneven p orbitals, which aren't counted, often outweigh it.", "The gradient at Au1, Au2 and Au3 is less sure than the known error says. Those of linear gold(I) were 11 to 38% too small, and those of square-planar gold(III) up to 1.9 mm/s off, most of all where the measured one is near zero.", "At Mg and Sn, a coarser mesh of k-points may change the gradient by up to a quarter, or by 0.04 × 10²¹ V/m² where it is small.", "Where the asymmetry is near 1, Vzz's sign and axis say little."]}, "run_times": {"this_property": ["r²SCAN single point with electric field gradients (9 atoms, 2,560 k-points): 2.7 min on 16 vCPUs (Intel Xeon).", "r²SCAN single point with electric field gradients on a coarser k-mesh as a check (9 atoms, 1,296 k-points): 86 s on 4 vCPUs (Intel Xeon).", "r²SCAN single point (9 atoms, 576 k-points): 24 s on 16 vCPUs (Intel Xeon).", "Together these used 56 vCPU-minutes."]}}